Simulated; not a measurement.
{"formula": "NbFe4Si2", "space_group": "P4_2/mnm", "property": "magnetic ground state among collinear orders", "method": {"name": "r²SCAN", "program": "dft", "known_error": "On metals of V to Ni other than oxides and halides in our tests, it told rightly whether a magnet has a net moment or is an antiferromagnet in 82 of 96, made strong magnets' net moments 14% too large on average, and gave moments to 13 of 22 that have no magnetic order. Its competing phases and elements may have used any of our builds. Put on one zero, their energies agreed within 0.13 meV per atom in nine of ten, but about one magnetic run in fifty ended in another state."}, "notes": ["The moments are spins alone, and a site's is that within a sphere whose radius is about 0.4 of its atom's shortest bond.", "Moments that are too large can reverse the polarisation's sign, as they do in iron.", "r²SCAN puts the magnetic metals Cr, Fe and Co too low in energy beside many of their compounds, so one that has been made can seem unstable, most of all where that element is among its competing phases.", "In our tests r²SCAN made most magnetic metals' net moments too large, a few by over half. A weak moment can be several times too large, and even a large one may not be real."], "caution": "Some of these results are doubtful; see the notes after them.", "structure": {"cell": {"a": 6.819, "c": 3.829}, "sites": [["Nb", "2a", 0, 0, 0], ["Fe", "8i", 0.1457, 0.6016, 0], ["Si", "4f", 0.2889, 0.2889, 0]], "relaxed_in": "r²SCAN", "starting_structure": "a calculated one from the Alexandria database"}, "values": {"magnetic_order": "ferromagnetic", "kind_of_order_is_decided_in_this_method": true, "net_moment_μB_per_formula_unit": 9.17, "magnetisation_T": 1.2, "site_moments_μB": {"Fe": 2.39, "Si": -0.07}, "spin_polarisation_at_fermi_level_percent": -8, "list_of_orders": [{"order": "parallel spins", "energy_meV_per_magnetic_atom": 0}, {"order": "spins opposed in none of the Fe–Fe pairs at 2.43 Å, half at 2.57 Å and 3/5 at 4.40 Å", "energy_meV_per_magnetic_atom": 54}, {"order": "spins opposed in half of the Fe–Fe pairs at 2.43 Å, half at 2.57 Å and 2/5 at 4.40 Å", "energy_meV_per_magnetic_atom": 60}, {"order": "spins opposed in none of the Fe–Fe pairs at 2.43 Å, half at 2.57 Å and 2/5 at 4.40 Å", "energy_meV_per_magnetic_atom": 72}, {"order": "spins opposed in all of the Fe–Fe pairs at 2.43 Å, half at 2.57 Å and 3/5 at 4.40 Å", "energy_meV_per_magnetic_atom": 233}]}, "ground_state": {"method": "r²SCAN", "program": "dft", "energy_above_hull_meV_per_atom": 120}, "notes_on_the_results": {"notes": ["By their coarse meshes of k-points, the list's energies can be several meV off.", "The polarisation is averaged over about 0.1 eV, and is negative since it favours the minority spin.", "This is the lowest state found from 24 collinear starts. The list's distances and energies, per Fe, are from rougher runs with fewer k-points, on the structure relaxed from parallel spins. With the two compared states relaxed and with the full k-points, the best other state (spins opposed in half of the pairs at 2.43 Å, half at 2.57 Å and 2/5 at 4.40 Å) lies 35 meV per Fe higher. The list leaves out further states, from +74 up.", "The best other state, which lay at +60 meV per Fe in the rougher runs, has relaxed into a structure that differs from the ground state's by a strain of up to 1.6% and shifts of up to 0.09 Å. A start with parallel spins that is relaxed from there reaches no clearly lower form."]}}